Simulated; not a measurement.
{"property": "capture of carriers at a defect's level", "host": "wurtzite GaN", "formula": "GaN", "space_group": "P6_3mc", "defect": "As on a site of N next to an interstitial N", "symbol": "As_N–N_i", "level": "(+3/+2)", "method": "Every value is calculated by DFT, and not measured, in our plane-wave PAW DFT code. Each is under its method's name: the screened hybrid HSE06; DD-r²SCAN, which is r²SCAN with a share of 1/ε∞ = 0.184 of unscreened exact exchange; the middle-range hybrid HISS; or plain r²SCAN, whose gap is too narrow. The cell has 156 sites, on r²SCAN's lattice, with one mean-value k-point and smooth cutoffs centred on 480 eV (HSE06 and HISS) and 510 eV (DD-r²SCAN and r²SCAN). Each charge's start came from a search of many sites, shapes and spins in r²SCAN and HSE06, on an earlier build, or from further HSE06 relaxations that bettered it. HSE06 relaxed those starts. To find two states that a downhill path joins, one charge's structure is then given the other charge and relaxed. Each method relaxed both states at those spins, and followed each along the line through the minima, with closed shells kept unpolarised. Lower electronic states were searched for at both minima's structures, and not at the other points. The points take a looser SCF tolerance than the default, which moved a test's energy by under 0.2 meV. Where the carrier leaves its orbital on the defect, the difference of the two curves is extended as a straight line. Levels have Kumagai and Oba's correction (Phys. Rev. B 89, 195205), and count from that method's own band edges. The ions beyond the cell are added, as a second vibration that a point charge displaces, to the relaxation energies, Huang–Rhys factors, light, barriers and cross-sections. Cross-sections follow Alkauskas, Yan and Van de Walle (Phys. Rev. B 90, 075202), on each method's anharmonic curves. All take HSE06's electron–phonon coupling with the bands within 26 meV of the edge, uncorrected for the cell's charge, and a point charge's Sommerfeld factor at HSE06's harmonic mean mass. That analysis is by our own code. There is no spin–orbit coupling, dispersion term, vibrational entropy or narrowing of the gap by vibrations.", "lab_check": {"result": "This kind missed most of the marks that were set before it was compared with measurements. Only its levels passed. The figures are HSE06's, mostly for Si, Ge and GaN, and no gate oxide or silicon nitride was checked.", "levels": "Passed in HSE06 and DD-r²SCAN, and missed in the other two. 55 of 57 were found, and missed by 0.13 eV on average (10% of the gap), and by up to 0.67. DD-r²SCAN's missed by 0.13, HISS's by 0.18 and r²SCAN's by 0.28. Differences within a host missed by 0.14 eV, which is 90% of their mean size, though those over 0.2 eV had the right sign in 93% of pairs. The only three in oxides (Ga₂O₃ and ZnO) were all about 0.4 eV too shallow (34 to 71% of their depth). HSE06's gaps of GaN and AlN are 8% too narrow, and the other hybrids' 5 to 16% too wide. Oxides' gaps may be further off.", "relaxation_energies": "Missed. 20 were too large by 0.17 eV on average (53% of the measured mean), as an offset and not a factor, and the other hybrids' were larger still. In GaN about 0.07 eV of that comes from how the measured ones are defined. Changes within a host were good to 28%, and those over 0.1 eV had the right sign in 96% of pairs. Ten phonon energies were 37% too low, largely as they leave out the ions beyond the cell.", "light": "Missed. All 16 energies were too low, by 0.45 eV on average (17%; DD-r²SCAN's missed by 12% and HISS's by 11%) and by up to 1.3 in ZnO, though changes over 0.2 eV within a host all had the right sign. Ten widths in GaN were within 11% on average, but their order was unreliable.", "cross_sections": "Missed badly. 30 of 44 got a value. The 16 that release under three times their relaxation energy were off by a median factor of 10, and by up to 10⁵. The other 14 were off by a median factor of about 6,000, and by up to 10¹⁰ or more, nearly all too low, as were all 7 at attractive centres.", "barriers": "Missed. The cross-sections' own had a value for only 11, which missed by 0.02 eV on average, or as much as their size. Of the 16 classical barriers on the curves, 8 were under 0.1 eV, and the rest were 0.12 to 2.3 eV. So a high barrier or a small cross-section here doesn't show that the real capture is slow."}, "known_error": "A random sample, of 69 levels of 25 defects, was repeated in HSE06 in a cell about twice as large, at one k-point. In gaps over 2 eV the levels moved by 0.3% of the gap on average, the relaxation energies by 1.5% of their mean and the barriers by 5% of theirs. In narrower gaps those were 1.3%, 7% and 27%, the last mostly in a few cases. Cross-sections typically moved under twofold, but at worst by over 10⁵ (in Ge). By the later, fuller set of those repeats, about one in nine distances between the minima, and one in seven Huang–Rhys factors, moved by 10% or more. Searching 26 crossings in all coordinates changed their barriers by about 20% of their mean, and lowered 5 by over 0.1 eV. In a small cell, VASP's HSE06 repeated 172 sums of the two relaxation energies to 0.3% of their mean in the wider gaps, and to 0.5% in the narrower. In one more it ended in another electronic state, and was 55% higher. A barrier that rests on an extended curve is rough. Searching 61 defects again, with three times the random moves, found a lower state at 7 of their 183 stable charges (4%).", "definitions": "Q is the mass-weighted distance along the straight line from the higher charge's minimum (x = 0) to the lower's (x = 1). A charge's relaxation energy is its energy at the other's structure above its own minimum. Its phonon energy is from the cell's curvature along Q about that minimum, and its Huang–Rhys factor counts the phonons in its relaxation. A barrier on the curves is the least classical energy at which the two states meet, with the carrier at its band's edge. Tunnelling or a crossing off the line can make a real activation energy far lower, and a repulsive centre's field adds to it. Marcus's is (released − λ)²/4λ, for the mean relaxation energy λ, where the two are within twofold. A capture is inverted if it releases more than the final charge's relaxation energy. Light's energies are vertical ones, between the level and that band's edge. They're given where they lie in the gap and both charges keep the carrier on the defect, and don't show that it glows. A width is at half height, for a Gaussian. It takes one vibration along the line for all those in the cell, and so is narrower than they would give wherever soft and stiff ones both take part. A cross-section is for direct capture by many phonons alone, into one final structure, and is the coefficient over √(3kT/m), with the density-of-states mass. It leaves out capture through excited or hydrogen-like states, other vibrations, Auger capture and light, so a real one can be far larger. The carrier is taken to be in its band, though many oxides trap holes by themselves. A host's atom between the sites, with an empty site beside it, has sometimes just swung aside by about 1 Å, with its bonds whole. A small v is a vacancy.", "notes_with_values_in_HSE06_unless_they_name_another_method": ["Some of these results are doubtful; see the notes after them."], "band_gap_eV": {"HSE06": 3.21, "DD-r²SCAN": 3.69, "HISS": 4.06, "r²SCAN": 2.36}, "level_above_valence_band_eV": {"HSE06": 0.04, "DD-r²SCAN": 0.15, "HISS": 0.2, "r²SCAN": -0.37}, "distance_between_the_minima_u½Å": {"HSE06": 1.76, "DD-r²SCAN": 1.79, "HISS": 2.29, "r²SCAN": 1.49}, "longest_move_of_an_atom_Å": {"HSE06": 0.11, "DD-r²SCAN": 0.11, "HISS": 0.15, "r²SCAN": 0.1}, "part_of_each_relaxation_energy_from_ions_beyond_the_cell_eV": 0.14, "states": [{"charge": 3, "net_spin_μB": 0, "structure_in_HSE06": "One As lies 0.36 Å from a 4-fold site of N, with 1 N at 1.91 Å and 4 Ga at 2.37 to 2.66 Å. One N lies between the sites, with 1 N at 1.26 Å, 1 As at 1.91 Å and 1 Ga at 1.95 Å. Those two atoms are 1.91 Å apart. Of the host's other atoms, these have drawn apart: N–Ga from 1.95 to 2.91 Å.", "relaxation_energy_eV": {"HSE06": 0.58, "DD-r²SCAN": 0.6, "HISS": 0.72, "r²SCAN": 0.46}, "phonon_energy_meV": {"HSE06": 35, "DD-r²SCAN": 35, "HISS": 31, "r²SCAN": 35}, "Huang_Rhys_factor": {"HSE06": 14.0, "DD-r²SCAN": 15.0, "HISS": 20.0, "r²SCAN": 10.0}}, {"charge": 2, "net_spin_μB": 1, "structure_in_HSE06": "One As lies 0.35 Å from a 4-fold site of N, with 1 N at 1.96 Å and 4 Ga at 2.33 to 2.59 Å. One N lies between the sites, with 1 N at 1.33 Å, 1 Ga at 1.90 Å and 1 As at 1.96 Å. Those two atoms are 1.96 Å apart. Of the host's other atoms, these have drawn apart: N–Ga from 1.95 to 2.92 Å.", "relaxation_energy_eV": {"HSE06": 0.68, "DD-r²SCAN": 0.71, "HISS": 0.93, "r²SCAN": 0.52}, "phonon_energy_meV": {"HSE06": 39, "DD-r²SCAN": 39, "HISS": 37, "r²SCAN": 38}, "Huang_Rhys_factor": {"HSE06": 15.0, "DD-r²SCAN": 16.0, "HISS": 23.0, "r²SCAN": 12.0}}], "electron_capture": {"reaction": "As_N–N_i(+3) + e⁻ → As_N–N_i(+2)", "centre": "attractive", "energy_released_eV": {"HSE06": 3.18, "DD-r²SCAN": 3.54, "HISS": 3.86, "r²SCAN": 2.73}, "barrier_rests_on_an_extended_curve_in": "HSE06, DD-r²SCAN, HISS and r²SCAN", "barrier_on_the_curves_eV": {"DD-r²SCAN": "over 2.5"}, "Marcus's_barrier_eV": {"HSE06": "over 2.5", "DD-r²SCAN": "over 2.5", "HISS": "over 2.5", "r²SCAN": "over 2.5"}, "emitted_light_eV": {"HSE06": 2.5, "DD-r²SCAN": 2.84, "HISS": 2.93, "r²SCAN": 2.21}, "its_width_at_0_K_eV": {"HSE06": 0.44, "DD-r²SCAN": 0.45, "HISS": 0.49, "r²SCAN": 0.4}, "doubts_on_the_cross_section": "In HSE06 the capture releases over three times its relaxation energy, where one vibration gives far too little, and other routes usually take over. The coupling along the line is very weak, as it is where symmetry forbids it, so other vibrations, or a band just past the edge, may carry the capture. An attractive centre often captures much faster through its hydrogen-like states.", "direct_multiphonon_cross_section_at_300_K_cm²": {"HSE06": "under 1e-24", "DD-r²SCAN": "under 1e-24", "HISS": "under 1e-24", "r²SCAN": "under 1e-24"}, "in_HSE06": {"coupling_eV_per_u½Å": 0.001, "coupling_taken_at": "As_N–N_i(+2)", "Sommerfeld_factor_at_300_K": 22.0}}, "hole_capture": {"reaction": "As_N–N_i(+2) + h⁺ → As_N–N_i(+3)", "centre": "repulsive", "energy_released_eV": {"HSE06": 0.04, "DD-r²SCAN": 0.15, "HISS": 0.2, "r²SCAN": -0.37}, "barrier_on_the_curves_eV": {"DD-r²SCAN": 0.09}, "Marcus's_barrier_eV": {"HSE06": 0.14, "DD-r²SCAN": 0.1, "HISS": 0.12, "r²SCAN": 0.37}, "absorbed_light_that_frees_the_carrier_eV": {"HSE06": 0.71, "DD-r²SCAN": 0.85, "HISS": 1.13, "r²SCAN": 0.16}, "doubts_on_the_cross_section": "A point charge overstates the repulsion of so heavy or weakly screened a carrier.", "direct_multiphonon_cross_section_at_300_K_cm²": {"HSE06": 7.4e-21, "DD-r²SCAN": 5.4e-20, "HISS": 4.3e-20}, "its_range_among_the_hybrids_in_decades": 0.9, "in_HSE06": {"coupling_eV_per_u½Å": 0.056, "coupling_taken_at": "As_N–N_i(+3)", "Sommerfeld_factor_at_300_K": 7.2e-05, "coefficient_at_300_K_cm³_per_s": 7.5e-14, "cross_section_cm²": {"150 K": 3e-23, "450 K": 9.6e-20}, "its_activation_energy_near_300_K_eV": 0.18}}, "agreement_between_methods": {"the_level_lies": {"in the gap's lower half": "HSE06, DD-r²SCAN and HISS", "outside the gap": "r²SCAN"}, "the_lower_barrier_on_the_curves_is": {"the hole's": "HSE06, DD-r²SCAN, HISS and r²SCAN"}, "the_electron's_capture_is": {"inverted": "HSE06, DD-r²SCAN, HISS and r²SCAN"}, "the_hole's_capture_is": {"not inverted": "HSE06, DD-r²SCAN, HISS and r²SCAN"}, "range_of_λ_among_the_hybrids_as_percent_of_its_mean": 28}, "atoms_in_HSE06": {"orbital_that_takes_the_carrier": "By Löwdin's projections at x = 0.5 and one k-point, which can make like atoms differ, it has 38% on N1 (mostly p), 20% on N2 (mostly p) and 10% on As1 (mostly p), and 3% on the half of the atoms that is furthest from the defect.", "bonds_and_near_distances_that_change_most_Å_from_+3_to_+2": ["N2–Ga6 2.166 → 2.022", "Ga7–N2 2.164 → 2.020", "N2–N1 1.257 → 1.330", "Ga5–As1 2.659 → 2.593", "Ga4–N1 2.397 → 2.337", "Ga1–N1 1.953 → 1.900"], "columns": "atom | place at x = 0, in Å from the defect's middle | move to x = 1, in Å | moments at x = 0 and 1, in μB | Bader charges likewise", "nearest_atoms": ["As1 | -0.33 -0.19 -0.88 | -0.03 -0.02 0.01 | 0.00 0.05 | -0.26 -0.39", "N1 | 0.33 0.19 0.88 | -0.01 0.00 0.05 | 0.00 0.49 | -0.62 -0.72", "N2 | 1.40 0.81 1.08 | 0.05 0.03 0.09 | 0.00 0.20 | -0.75 -0.96", "Ga1 | -0.92 -0.54 2.19 | 0.01 0.00 -0.02 | 0.00 0.02 | 1.70 1.70", "Ga2 | -0.56 -2.50 -0.38 | 0.01 0.03 -0.01 | 0.00 0.02 | 1.55 1.52", "Ga3 | -2.44 0.76 -0.37 | 0.03 0.00 -0.01 | 0.00 0.02 | 1.55 1.53", "Ga4 | 1.74 1.00 -0.88 | -0.03 -0.01 0.11 | 0.00 0.01 | 1.56 1.57", "Ga5 | -0.47 -0.27 -3.53 | 0.01 0.00 0.07 | 0.00 0.00 | 1.59 1.58", "Ga6 | 1.11 2.67 2.14 | 0.01 -0.07 -0.05 | 0.00 0.04 | 1.68 1.69", "Ga7 | 2.87 -0.38 2.14 | -0.05 0.04 -0.05 | 0.00 0.04 | 1.67 1.69"]}, "curves_in_HSE06": {"columns": "x | Q in u½Å | the cell's energy in eV above its own minimum, of As_N–N_i(+3) | of As_N–N_i(+2). Brackets mark a point that the curve leaves out, as one charge's electrons are changing their state there or before it, and a dash one that wasn't obtained.", "points": ["-2.28 | -4.00 | 2.621 | (5.518)", "-1.71 | -2.99 | 1.416 | 3.830", "-1.14 | -2.00 | 0.612 | 2.400", "-0.56 | -0.99 | 0.145 | 1.287", "0.00 | 0.00 | 0.000 | 0.532", "0.25 | 0.44 | 0.028 | 0.301", "0.50 | 0.88 | 0.110 | 0.135", "0.75 | 1.32 | 0.246 | 0.034", "1.00 | 1.76 | 0.435 | 0.000", "1.51 | 2.65 | 0.984 | 0.145", "2.03 | 3.56 | 1.761 | 0.612", "2.54 | 4.46 | (2.672) | 1.415", "3.05 | 5.36 | – | 2.619"]}, "host_crystal": {"primitive_cell_Å": ["3.1839 0.0000 0.0000", "-1.5920 2.7574 0.0000", "0.0000 0.0000 5.1846"], "supercell_matrix": [[3, -1, 1], [-2, -3, 2], [1, -2, -2]], "nearest_image_Å": 12.6, "means_over_directions_in_r²SCAN": {"optical_permittivity": 5.43, "static_permittivity": 9.95, "mean_longitudinal_optical_phonon_meV": 91}, "masses_of_one_band_and_valley_in_HSE06": {"electron": {"density_of_states": 0.2, "harmonic_mean": 0.2}, "hole": {"density_of_states": 1.4, "harmonic_mean": 0.51}}}, "notes_on_the_results": {"notes_with_values_in_HSE06_unless_they_name_another_method": ["This As_N–N_i(+3) lies 1.37 eV above the lowest that was found at that charge, and so is metastable. The level between the two charges' lowest states is at 1.41 eV from the valence band's edge.", "As_N–N_i(+2) is never the lowest charge if another defect of the same atoms counts at +3 (a negative U), by at least 0.34 eV: +3 and +1 are equal at 1.07 eV from the valence band's edge.", "In r²SCAN the level lies outside the gap, so one of the two charges would give up its carrier to a band."]}, "run_times": ["HSE06 relaxation and search for lower electronic states in our DFT code, 4 runs (157 atoms): 22 to 62 s each on one H100.", "HSE06 in our DFT code: both charges' relaxations, the points of both curves, and the searches for lower electronic states (157 atoms): 258 s on one H100.", "HSE06 relaxation of the perfect supercell, and band edges in the primitive cell, in our DFT code (156 atoms): 19 s on one H200.", "HSE06 electron–phonon couplings with the band edges in our DFT code (157 atoms): 116 s on one H100.", "DD-r²SCAN in our DFT code: both charges' relaxations, the points of both curves, and the searches for lower electronic states (157 atoms): 249 s on one H100.", "DD-r²SCAN relaxation of the perfect supercell, and band edges in the primitive cell, in our DFT code (156 atoms): 17 s on one H200.", "HISS in our DFT code: both charges' relaxations, the points of both curves, and the searches for lower electronic states (157 atoms): 267 s on one H100.", "HISS relaxation of the perfect supercell, and band edges in the primitive cell, in our DFT code (156 atoms): 28 s on one H200.", "r²SCAN in our DFT code: both charges' relaxations, the points of both curves, and the searches for lower electronic states (157 atoms): 1,389 s on 32 vCPUs (AMD EPYC 9755).", "r²SCAN relaxation of the perfect supercell, and band edges in the primitive cell, in our DFT code (156 atoms): 12 s on one H200."]}